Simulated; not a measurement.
{"formula": "CsYZnSe3", "space_group": "Cmcm", "property": "band gap", "method": {"name": "HSE06, without phonons or spin–orbit coupling, but for the values that name the coupling", "program": "dft", "known_error": "In our tests on 150 semiconductors to which it gave 1 to 4 eV, HSE06 missed the measured gap by 0.3 eV on average, and was up to about 1 eV too narrow in ionic ones."}, "notes": ["In our tests on 16 gaps under 4 eV, HSE06 with the coupling was 0.2 eV narrower than measured on average, and it can be 1 eV narrower in an ionic crystal.", "Coordinates of k are in the reciprocal axes of the conventional cell."], "values": {"band_gap_eV": 3.05, "gap_type": "indirect", "valence_top_at": "Γ", "conduction_bottom_at": "zone-boundary point k = (0, 1, 0)", "least_direct_gap_eV": 3.12, "least_direct_gap_at": "Γ", "band_gap_with_spin_orbit_eV": 2.96}, "measured": ["Measured: band gap 2.41 eV (orthorhombic, single crystal, (010) face).", "Measured: band gap 2.41 eV ((010) face, optical).", "Measured: optical gap 2.41 eV (orthorhombic, (010) face).", "Measured: optical gap 2.29 eV (orthorhombic, (001) face)."], "structure": {"cell": {"a": 4.129, "b": 15.784, "c": 10.908}, "sites": [["Cs", "4c", 0, 0.2589, 0.25], ["Y", "4a", 0, 0, 0], ["Zn", "4c", 0, 0.5409, 0.25], ["Se", "4c", 0, 0.946, 0.25], ["Se", "8f", 0, 0.3807, 0.5587]], "relaxed_in": "r²SCAN+rVV10", "starting_structure": "a measured one from the Crystallography Open Database"}, "ground_state": {"method": "r²SCAN+rVV10", "program": "dft", "energy_above_hull_meV_per_atom": 0, "band_gap_eV": 2.55, "magnetic_order": "none"}, "notes_on_the_results": {"notes": ["The gap with spin–orbit coupling is HSE06's, less the 0.09 eV that the coupling takes from the gap in r²SCAN on this structure."]}, "run_times": {"this_property": ["HSE06 single point with band energies (12 atoms, 48 k-points, bands at 1 k-point): 27 s on 16 vCPUs (AMD EPYC).", "r²SCAN single point, 2 runs (12 atoms): 7 s (48 k-points) and 11 s (120 k-points) on 4 vCPUs (AMD EPYC).", "r²SCAN single point with band energies (12 atoms, 48 k-points, bands at 49 k-points): 7 s on 16 vCPUs (Intel Xeon).", "r²SCAN single point with band energies (12 atoms, 48 k-points, bands at 8 k-points): 14 s on 4 vCPUs (Intel Xeon).", "r²SCAN+SOC single point with band energies (12 atoms, 48 k-points, with a search for the band edges over many further k-points): 15 s on 16 vCPUs (AMD EPYC).", "Together these used 15 vCPU-minutes.", "Of these, the runs added for a study of the band edges with spin–orbit coupling (methods run: r²SCAN, r²SCAN+SOC) used 8.0 vCPU-minutes.", "A calculation may also rest on runs that weren't added for it."]}}